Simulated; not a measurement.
{"formula": "AlOCl", "space_group": "Pmmn", "property": "relaxed structure and ground state", "method": {"name": "optB86b-vdW", "program": "VASP 6.6.1", "in_general": "The crystal is relaxed with density functional theory in VASP, a plane-wave PAW code, using optB86b-vdW, a nonlocal van der Waals functional, with spin. DFT starts from a learned potential's guess (PET-MAD or PET-OMat) where that lies near the starting structure, and from the starting structure too where the guess goes far. A few collinear magnetic orders are tried wherever a moment survives, and the relaxation keeps the starting symmetry unless such an order lowers it. All this is at 0 K, for perfectly ordered crystals, without zero-point energy, spin–orbit coupling or a Hubbard U. VASP gives the energies, forces and stresses, and our own optimiser moves the atoms and the cell, with the stress corrected for the finite cutoff."}, "structure": {"origin_choice": 2, "cell": {"a": 3.158, "b": 3.638, "c": 7.819}, "sites": [["Al", "2a", 0.25, 0.25, 0.1063], ["O", "2b", 0.25, 0.75, 0.0499], ["Cl", "2b", 0.25, 0.75, 0.6788]], "relaxed_in": "optB86b-vdW", "starting_structure": "a calculated one from the Materials Project", "before_relaxation": {"space_group": "Pmmn", "origin_choice": 2, "cell": {"a": 3.141, "b": 3.619, "c": 7.926}, "sites": [["Al", "2a", 0.25, 0.25, 0.1036], ["O", "2b", 0.25, 0.75, 0.0486], ["Cl", "2b", 0.25, 0.75, 0.6856]]}}, "values": {"volume_Å3_per_atom": 14.97, "density_g_per_cm3": 2.9, "formation_energy_eV_per_atom": -2.572, "band_gap_eV": 5.72, "least_direct_gap_eV": 5.97, "magnetic_order": "none"}, "notes_on_the_results": {"notes": ["Relaxed AlOCl: space group Pmmn, 6 atoms in the primitive cell, 14.97 Å³ per atom, 2.90 g/cm³", "Neighbours: Al has 4 O (2 at 1.87 and 2 at 2.00 Å) and 2 Cl at 2.31 Å [AlO₄Cl₂ octahedron, angles 82 to 105°]. O has 4 Al (2 at 1.87 and 2 at 2.00 Å). Cl has 2 Al at 2.31 Å (86° apart). The shortest Al–Al distance is 2.93 Å.", "The strongest bonds, judged by their lengths, form layers, and the shortest contact between those is Cl–Cl at 3.69 Å.", "Formation energy: −2.572 eV per atom, from fcc Al (space group Fm-3m), O₂ molecules and Cl₂ molecules.", "Magnetism: no moments survive from a start with parallel spins.", "Band gap (optB86b-vdW): 5.72 eV, indirect, from a point near k = (0.42, 0, 0.5) to Γ. The least direct gap is 5.97 eV, at Γ. Here k is in the reciprocal axes of the conventional cell."]}, "run_times": {"this_calculation": ["VASP, optB86b-vdW single point (6 atoms, 60 k-points, spin-polarised, light settings): 23 s on 16 vCPUs (AMD EPYC).", "The learned potential PET-OMat, finite-difference Hessian to precondition DFT's relaxation, 2 runs (6 atoms): 7 to 16 s each on 4 vCPUs.", "VASP, optB86b-vdW relaxation, 2 runs (6 atoms): 52 s (60 k-points, 4 steps) and 75 s (216 k-points, 3 steps) on 16 vCPUs.", "VASP, optB86b-vdW single point with band energies (6 atoms, 100 k-points, bands at 146 k-points): 41 s on 16 vCPUs (AMD EPYC).", "Together these used 52 vCPU-minutes."]}}